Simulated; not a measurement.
{"formula": "Y2Cu4GaAl3", "space_group": "P-4m2", "property": "plasma frequency and Fermi velocity", "method": {"name": "r²SCAN", "program": "The DFT code and BoltzTraP2 26.3.1", "known_error": "In our tests on 28 metals, its plasma frequencies missed the measured ones by 13% in the median and were mostly too high, most of all in the magnets Fe and FeSn, at 1.7 and 2.6 times the measured."}, "notes": ["BoltzTraP2 interpolated the bands from 1904 irreducible k-points. The sums over the Fermi surface are at 300 K, without spin–orbit coupling. The plasma frequency is Drude's, unscreened. All electrons are taken to have one mean free path λ, which isn't calculated. Correlations that make electrons heavier are left out."], "values": {"plasma_frequency_eV": 5.66, "rms_fermi_velocity_1e5_m_per_s": 6.93, "resistivity_times_mean_free_path_1e-16_ohm_m2": 11.1, "lowest_plasma_frequency_eV": 4.91, "highest_plasma_frequency_eV": 6.0, "resistivity_times_mean_free_path_along_best_axis_1e-16_ohm_m2": 9.71, "resistivity_times_mean_free_path_along_worst_axis_1e-16_ohm_m2": 15.5}, "structure": {"cell": {"a": 4.112, "c": 10.056}, "sites": [["Y", "2g", 0, 0.5, 0.2486], ["Cu", "1a", 0, 0, 0], ["Cu", "1b", 0.5, 0.5, 0], ["Cu", "2g", 0, 0.5, 0.6346], ["Ga", "1c", 0.5, 0.5, 0.5], ["Al", "1d", 0, 0, 0.5], ["Al", "2g", 0, 0.5, 0.8727]], "relaxed_in": "r²SCAN", "starting_structure": "a calculated one from the Alexandria database"}, "ground_state": {"method": "r²SCAN", "program": "dft", "energy_above_hull_meV_per_atom": 60, "magnetic_order": "none"}, "notes_on_the_results": {"notes": ["The plasma frequency is 6.00 eV in the ab plane and 4.91 along c, with a root mean square of 5.66. On their own k-mesh, these sums have 0.43 states per eV and atom at the Fermi level.", "The resistivity times λ is 9.71 × 10⁻¹⁶ Ω m² in the ab plane and 15.5 along c, with a harmonic mean of 11.1."]}, "run_times": {"this_property": ["r²SCAN single point with band energies (10 atoms, 256 k-points, bands at 56 k-points): 18 s on 4 vCPUs (AMD EPYC).", "r²SCAN single point with band energies, 9 runs (10 atoms, 256 k-points): from 10 s (bands at 135 k-points) to 69 s (bands at 320 k-points) on 16 vCPUs, summing to 4.2 min.", "BoltzTraP2, band interpolation and Boltzmann transport, 5 runs (10 atoms): from 6 s (6 bands, 56 irreducible k-points) to 31 s (7 bands, 1,904 irreducible k-points) on 4 vCPUs, summing to 64 s.", "Together these used 72 vCPU-minutes."]}}